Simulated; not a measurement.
{"formula": "Ba6SbP2Cl3", "space_group": "C2/m", "property": "electric field gradients and quadrupole couplings", "method": {"name": "r²SCAN+rVV10", "program": "dft", "known_error": "In our tests on 74 crystals, 83 quadrupole couplings of various elements lay typically 10% from the measured ones, and within 25% four times in five, though small ones can be far off."}, "notes": ["The gradients are for atoms at rest. Vzz is the tensor's principal value of largest size. A coupling is the size of eQVzz/h, for the isotope's tabulated quadrupole moment Q (Stone, IAEA, INDC(NDS)-0833, 2021). A site's number counts its element's sites in the structure's order.", "Spin–orbit coupling is left out, which can move the gradients at and beside Sb. In our tests it moved some heavy elements' by next to nothing, and Bi's in Bi₂Se₃ by over half.", "The remaining notes are on the crystal's structure and ground state.", "Without spin–orbit coupling, a narrow gap in r²SCAN+rVV10 of a compound of Sb, Te, Hg or Tl can be too wide as well as too narrow."], "structure": {"cell": {"a": 20.226, "b": 4.746, "c": 9.246, "beta": 100.68}, "sites": [["Ba", "4i", 0.168, 0, 0.1067], ["Ba", "4i", 0.1728, 0, 0.5734], ["Ba", "4i", 0.4925, 0, 0.7439], ["Sb", "2a", 0, 0, 0], ["P", "4i", 0.3323, 0, 0.6601], ["Cl", "2c", 0, 0, 0.5], ["Cl", "4i", 0.3325, 0, 0.1653]], "relaxed_in": "r²SCAN+rVV10", "starting_structure": "a calculated one from the Alexandria database"}, "values": {"sites": {"Ba1": {"Vzz_1e21_V_per_m2": 5.73, "asymmetry": 0.32, "isotope": "137Ba", "quadrupole_coupling_size_MHz": 32.7, "highest_NQR_line_MHz": 16.6}, "Ba2": {"Vzz_1e21_V_per_m2": 5.62, "asymmetry": 0.24, "isotope": "137Ba", "quadrupole_coupling_size_MHz": 32.1, "highest_NQR_line_MHz": 16.2}, "Ba3": {"Vzz_1e21_V_per_m2": 5.87, "asymmetry": 0.15, "isotope": "137Ba", "quadrupole_coupling_size_MHz": 33.5, "highest_NQR_line_MHz": 16.8}, "Sb": {"Vzz_1e21_V_per_m2": 6.04, "asymmetry": 0.21, "isotope": "121Sb", "quadrupole_coupling_size_MHz": 79.3, "highest_NQR_line_MHz": 23.6}, "P": {"Vzz_1e21_V_per_m2": 1.38, "asymmetry": 0.19}, "Cl1": {"Vzz_1e21_V_per_m2": -1.77, "asymmetry": 0.11, "Vzz_axis": "at 50° to its shortest bond (to Ba)", "isotope": "35Cl", "quadrupole_coupling_size_MHz": 3.49, "highest_NQR_line_MHz": 1.75}, "Cl2": {"Vzz_1e21_V_per_m2": -1.92, "asymmetry": 0.12, "Vzz_axis": "at 46° to its shortest bond (to Ba)", "isotope": "35Cl", "quadrupole_coupling_size_MHz": 3.79, "highest_NQR_line_MHz": 1.9}}}, "ground_state": {"method": "r²SCAN+rVV10", "program": "dft", "energy_above_hull_meV_per_atom": 37, "magnetic_order": "none"}, "notes_on_the_results": {"notes": ["By Löwdin's projections, Cl1's p orbital along the axis of Vzz holds 1.83 electrons, and the two across it 1.82 each on average; Cl2's p orbital along the axis of Vzz holds 1.84 electrons, and the two across it 1.83 each on average. These counts move charge from anions to cations, so they compare only between sites with like neighbours, and to about 0.03 electron. In our tests an imbalance of under 0.2 electron followed the gradient poorly."]}, "run_times": {"this_property": ["r²SCAN+rVV10 single point with electric field gradients (12 atoms, 96 k-points): 13 s on 16 vCPUs (Intel Xeon).", "r²SCAN+rVV10 single point (12 atoms, 96 k-points): 17 s on 16 vCPUs (Intel Xeon).", "Together these used 8.0 vCPU-minutes."]}}